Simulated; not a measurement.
{"subject": "Diffusion of Si in place of Cu, with one Cu vacancy, along the coincidence interface of Al-terminated θ-CuAl2(001) with O-terminated α-quartz SiO2(0001)", "series": ["Vacancies, alone or with a guest, diffusing along the coincidence interface of Al-terminated θ-CuAl2(001) with O-terminated α-quartz SiO2(0001), in which the moving element changes", "Diffusion of Si in place of Cu, with one Cu vacancy, along interfaces of CuAl2 (θ phase), in which the liner or cap changes"], "method": "Plane-wave PAW r²SCAN, at a cutoff of 540 eV, with no spin–orbit coupling, zero-point energy, tunnelling or entropy. The periodic cell has 175 sites and one defect, 8.5 Å from its images. Its size is fixed, as are the atoms at its second interface, 12.2 Å away through the CuAl2 and 10.4 Å on the other side. The perfect crystal's cell has 96 sites, and meshes that are about as dense. A learned potential proposed the defect's forms and the hops between them, some of several atoms at once, from 4.5 Å into the CuAl2, where heights are negative, to 1.0 Å beyond the interface. The guest wasn't tried on the sites of the SiO2 or inside that, where it may lie lower. An optimiser of ours then relaxed on r²SCAN's forces the forms that might be lowest, and the forms and saddles of the lowest routes, aiming at 0.03 eV/Å, on 4 k-points and with a Gaussian smearing of 0.25 eV. Those runs had no spin. It passed by those of the host's hops that the potential, corrected by the case's DFT results, put about 0.3 eV or more under their route's top. For some lesser hop it found only a path that stays under the route's top, and no saddle. Hops in which atoms pass from site to site in a ring round the cell, or that take an antisite about half its width from the rest of the defect, were left out. Each relaxed hop was traced from end to end, in steps that move no atom by more than about 1 Å, so a short one may have no points but its ends and its top. No frequencies were calculated. Each energy is a single point on 22 k-points, with a search for lower electronic states, extrapolated from a smearing of 0.15 eV. There the program solves a few k-points and interpolates to the rest, and the search's trials take a coarser mesh. The other methods are such single points on r²SCAN's deciding structures, on 22 k-points, scaled to their own volume of CuAl2: PBEsol (510 eV, lengths × 1.0011) and RPBE (510 eV, lengths × 1.0199). Lengths, charges and moments are r²SCAN's. A route is a chain of hops that carries Si on without end, at least partly along the named direction, and its migration barrier is its highest point over that defect's lowest form. A guest and its vacancy or extra atom travel together, within about half the cell's width, so routes on which they part are left out. Of the host's atoms only Cu was sent from site to site, so forms and routes with antisites weren't sought, though any that turned up count. They could raise or lower the barrier. Each migration barrier counts from the lowest state in its own cell, so where the interface binds the mover it can have a higher one than the crystal and still carry more.", "known_errors": "In random cases without a gap, a second search, twice as hard and on another potential, changed the easiest direction's value by 0.03 eV on average (2% of the mean value), and by over 0.1 eV in 4 of 32, and the other direction's by 0.02 eV on average (1% of the mean value), and by over 0.1 eV in 3 of 32. In tests, mostly of metals' grain boundaries, a new search in a cell of about twice the area changed the easiest direction's value by 0.15 eV on average (8% of the mean value), and by over 0.1 eV in 7 of 12, and the other direction's by 0.13 eV on average (6% of the mean value), and by over 0.1 eV in 3 of 11. One ordered boundary or interface at 0 K isn't a real one, which is more disordered and has many routes. ", "lab_check": "This sort missed its lab check, of activation energies along wires' interfaces. Differences between liners or caps were off by 0.39 eV, or 128% of their measured size. Real liners and caps are often amorphous, and ours are crystals.", "clean_interface": {"method": "r²SCAN", "surface_cells_of_wire_and_partner": [3, 5], "angle_between_their_shortest_lattice_vectors_deg": 15.0, "wire_strain_percent": 0, "partner_principal_strains_percent": [3.5, -0.4], "wire_thickness_A": 12.2, "partner_thickness_A": 10.4, "wire_atoms_in_a_full_layer": 18, "wire_atoms_added_at_the_interface": 0, "wires_outer_layers": [{"atoms": 18, "spacing_from_the_partners_first_layer_A": 1.9}], "pairs_across_the_interface": {"Al-O": {"shortest_A": 1.76, "within_2.24_A": {"pairs_per_nm2": 16.7, "mean_A": 1.89}}, "Al-Si": {"shortest_A": 2.87}, "Cu-O": {"shortest_A": 3.07}, "Cu-Si": {"shortest_A": 4.09}}, "work_of_parting_one_layer_within_the_wire_J_m2": 2.42, "partner": "Every layer of it has distorted, by 0.38 to 1.07 Å.", "found_by": "learned potentials' searches over translations and the number of the wire's formula units, with the lowest forms relaxed in r²SCAN. The orientation and termination were chosen, and the interface was kept sharp."}, "doubts": ["Some of these results are doubtful; see the notes after them."], "in_the_perfect_crystal": [{"defect": "Si in place of Cu, with one Cu vacancy", "searched": {"PET-MAD": {"starts": 111, "forms": 41, "paths": 171}, "r²SCAN": {"forms": 6, "paths": 5, "further_tops_looked_at": 1}}, "forms": [{"form": "A", "Si": {"neighbours_A": {"Cu": [2.41], "Al": [2.57, 2.57, 2.57, 2.57, 2.7, 2.7, 2.7, 2.7]}, "next_atom_beyond_those_A": 4.1, "Voronoi_volume_A3": 14.6, "from_the_nearest_Cu_site_A": 0.12, "Bader_charge_e": -2.33}, "emptiest_Cu_site_before_it_was_emptied": {"neighbours_A": {"Cu": [2.4, 2.4], "Al": [2.56, 2.56, 2.56, 2.56, 2.56, 2.56, 2.56, 2.56]}, "next_atom_beyond_those_A": 4.24, "Voronoi_volume_A3": 12.1}, "nearest_atom_to_that_site_now_A": 2.28, "Si_to_that_A": 2.28, "over_the_lowest_form_eV": {"r²SCAN": 0.0}}, {"form": "B", "Si": {"neighbours_A": {"Cu": [2.35, 2.35], "Al": [2.64, 2.64, 2.64, 2.65, 2.65, 2.65, 2.65, 2.65]}, "next_atom_beyond_those_A": 4.22, "Voronoi_volume_A3": 13.0, "from_the_nearest_Cu_site_A": 0.02, "Bader_charge_e": -2.09}, "emptiest_Cu_site_before_it_was_emptied": {"neighbours_A": {"Cu": [2.4, 2.4], "Al": [2.56, 2.56, 2.56, 2.56, 2.56, 2.56, 2.56, 2.56]}, "next_atom_beyond_those_A": 4.24, "Voronoi_volume_A3": 12.1}, "nearest_atom_to_that_site_now_A": 2.35, "Si_to_that_A": 4.23, "over_the_lowest_form_eV": {"r²SCAN": 0.07}}, {"form": "C", "Si": {"neighbours_A": {"Cu": [2.37, 2.64], "Al": [2.57, 2.61, 2.73, 2.8, 3.02, 3.04, 3.04]}, "next_atom_beyond_those_A": 3.13, "Voronoi_volume_A3": 16.1, "from_the_nearest_Cu_site_A": 2.42}, "antisites": ["Al on Cu, 4.2 Å from the empty site", "Si on Al, 2.6 Å from the empty site"], "element_of_the_empty_site": "Cu", "emptiest_Cu_site_before_it_was_emptied": {"neighbours_A": {"Cu": [2.4, 2.4], "Al": [2.56, 2.56, 2.56, 2.56, 2.56, 2.56, 2.56, 2.56]}, "next_atom_beyond_those_A": 4.24, "Voronoi_volume_A3": 12.1}, "nearest_atom_to_that_site_now_A": 0.08, "Si_to_that_A": 2.69, "host_atoms_well_off_their_sites": 1, "over_the_lowest_form_eV": {"r²SCAN": 0.3}}, {"form": "D", "Si": {"neighbours_A": {"Cu": [2.4, 2.65], "Al": [2.58, 2.62, 2.67, 2.86, 2.99, 3.04, 3.09]}, "next_atom_beyond_those_A": 3.12, "Voronoi_volume_A3": 16.3, "from_the_nearest_Cu_site_A": 2.31}, "antisites": ["Al on Cu, 4.9 Å from the empty site", "Si on Al, 2.6 Å from the empty site"], "element_of_the_empty_site": "Cu", "emptiest_Cu_site_before_it_was_emptied": {"neighbours_A": {"Cu": [2.4, 2.4], "Al": [2.56, 2.56, 2.56, 2.56, 2.56, 2.56, 2.56, 2.56]}, "next_atom_beyond_those_A": 4.24, "Voronoi_volume_A3": 12.1}, "nearest_atom_to_that_site_now_A": 0.14, "Si_to_that_A": 2.79, "host_atoms_well_off_their_sites": 1, "over_the_lowest_form_eV": {"r²SCAN": 0.35}}, {"form": "E", "Si": {"neighbours_A": {"Cu": [2.33, 2.38], "Al": [2.6, 2.6, 2.63, 2.64, 2.66, 2.67, 2.68]}, "next_atom_beyond_those_A": 4.17, "Voronoi_volume_A3": 14.9, "from_the_nearest_Cu_site_A": 0.09}, "antisites": ["Al on Cu, 2.6 Å from the empty site"], "element_of_the_empty_site": "Al", "emptiest_Cu_site_before_it_was_emptied": {"neighbours_A": {"Cu": [2.4, 2.4], "Al": [2.56, 2.56, 2.56, 2.56, 2.56, 2.56, 2.56, 2.56]}, "next_atom_beyond_those_A": 4.24, "Voronoi_volume_A3": 12.1}, "nearest_atom_to_that_site_now_A": 0.25, "Si_to_that_A": 4.79, "host_atoms_well_off_their_sites": 1, "over_the_lowest_form_eV": {"r²SCAN": 0.53}}], "main_hops": [{"hop": 1, "between_forms": ["B", "one that isn't listed"], "atoms_that_move_A": [["Cu", 2.3]], "Cu_at_the_top": {"neighbours_A": {"Al": [2.4, 2.4, 2.41, 2.42]}, "next_atom_beyond_those_A": 3.04, "Voronoi_volume_A3": 15.6}, "top_over_the_lowest_form_eV": {"r²SCAN": 0.97}}, {"hop": 2, "between_forms": ["E", "D"], "atoms_that_move_A": [["Si", 2.23]], "Si_at_the_top": {"neighbours_A": {"Cu": [2.31, 2.71], "Al": [2.48, 2.5, 2.63, 2.72]}, "next_atom_beyond_those_A": 3.26, "Voronoi_volume_A3": 17.4}, "top_over_its_two_ends_eV": {"r²SCAN": [0.48, 0.66]}, "top_over_the_lowest_form_eV": {"r²SCAN": 1.01}}, {"hop": 3, "between_forms": ["D", "C"], "atoms_that_move_A": [["Cu", 2.23]], "Cu_at_the_top": {"neighbours_A": {"Si": [2.31], "Al": [2.41, 2.43, 2.43]}, "next_atom_beyond_those_A": 2.87, "Voronoi_volume_A3": 15.4, "Bader_charge_e": -1.31}, "top_over_its_two_ends_eV": {"r²SCAN": [0.71, 0.76]}, "top_over_the_lowest_form_eV": {"r²SCAN": 1.06}}], "lowest_route_in_any_direction": {"hops_in_a_repeat": 10, "repeat_A": 4.8, "highest_hop": 3, "migration_barrier_eV": {"r²SCAN": 1.06, "PBEsol": 1.03, "RPBE": 0.89}}}], "at_the_interface": [{"defect": "Si in place of Cu, with one Cu vacancy", "searched": {"PET-MAD": {"starts": 482, "forms": 325, "paths": 372}, "r²SCAN": {"forms": 55, "paths": 16, "further_tops_looked_at": 16}}, "forms": [{"form": "A", "Si": {"height_A": -2.33, "neighbours_A": {"Cu": [2.28], "Al": [2.46, 2.52, 2.56, 2.57, 2.58, 2.64, 2.71]}, "next_atom_beyond_those_A": 3.13, "Voronoi_volume_A3": 14.7, "from_the_nearest_Cu_site_A": 0.19}, "antisites": ["Al on Cu, 4.3 Å from the empty site"], "atoms_between_sites": ["Al", "Al", "O"], "element_of_the_empty_site": "Al", "emptiest_Cu_site_before_it_was_emptied": {"height_A": -1.93, "neighbours_A": {"Al": [2.5, 2.51, 2.52, 2.56, 2.6, 2.66, 2.77, 3.16], "Cu": [2.58]}, "next_atom_beyond_those_A": 3.74, "Voronoi_volume_A3": 15.6}, "nearest_atom_to_that_site_now_A": 0.26, "Si_to_that_A": 5.77, "host_atoms_well_off_their_sites": 3, "over_the_lowest_form_eV": {"r²SCAN": 0.0}}, {"form": "B", "Si": {"height_A": -2.32, "neighbours_A": {"Cu": [2.28], "Al": [2.47, 2.53, 2.54, 2.54, 2.7, 2.73, 2.73]}, "next_atom_beyond_those_A": 3.23, "Voronoi_volume_A3": 15.6, "from_the_nearest_Cu_site_A": 0.35}, "antisites": ["Al on Cu, 4.3 Å from the empty site"], "atoms_between_sites": ["Al", "Al", "O"], "element_of_the_empty_site": "Al", "emptiest_Cu_site_before_it_was_emptied": {"height_A": -1.93, "neighbours_A": {"Al": [2.5, 2.51, 2.52, 2.56, 2.6, 2.66, 2.77, 3.16], "Cu": [2.58]}, "next_atom_beyond_those_A": 3.74, "Voronoi_volume_A3": 15.6}, "nearest_atom_to_that_site_now_A": 0.31, "Si_to_that_A": 4.06, "host_atoms_well_off_their_sites": 3, "over_the_lowest_form_eV": {"r²SCAN": 0.1}}, {"form": "C", "Si": {"height_A": -1.57, "neighbours_A": {"Al": [2.43, 2.43, 2.53, 2.59, 2.59, 2.69, 2.85]}, "next_atom_beyond_those_A": 3.17, "Voronoi_volume_A3": 16.7, "from_the_nearest_Cu_site_A": 2.5}, "antisites": ["Al on Cu, 4.2 Å from the empty site"], "atoms_between_sites": ["Al", "Al", "O", "Si"], "element_of_the_empty_site": "Cu", "emptiest_Cu_site_before_it_was_emptied": {"height_A": -1.93, "neighbours_A": {"Al": [2.5, 2.51, 2.52, 2.56, 2.6, 2.66, 2.77, 3.16], "Cu": [2.58]}, "next_atom_beyond_those_A": 3.74, "Voronoi_volume_A3": 15.6}, "nearest_atom_to_that_site_now_A": 0.12, "Si_to_that_A": 2.5, "host_atoms_well_off_their_sites": 3, "over_the_lowest_form_eV": {"r²SCAN": 0.11}}, {"form": "D", "Si": {"height_A": -2.44, "neighbours_A": {"Cu": [2.2], "Al": [2.41, 2.51, 2.52, 2.55, 2.58, 2.61, 2.61, 2.81]}, "next_atom_beyond_those_A": 3.06, "Voronoi_volume_A3": 12.8, "from_the_nearest_Cu_site_A": 0.08}, "emptiest_Cu_site_before_it_was_emptied": {"height_A": -2.31, "neighbours_A": {"Cu": [2.37], "Al": [2.38, 2.38, 2.46, 2.47, 2.48, 2.53, 2.54]}, "next_atom_beyond_those_A": 3.19, "Voronoi_volume_A3": 12.9}, "nearest_atom_to_that_site_now_A": 1.77, "Si_to_that_A": 5.8, "over_the_lowest_form_eV": {"r²SCAN": 1.33}}, {"form": "E", "Si": {"height_A": -1.63, "neighbours_A": {"Cu": [2.32], "Al": [2.45, 2.52, 2.57, 2.58, 2.74, 2.79, 2.86], "O": [2.84]}, "next_atom_beyond_those_A": 3.46, "Voronoi_volume_A3": 15.4, "from_the_nearest_Cu_site_A": 2.16}, "emptiest_Cu_site_before_it_was_emptied": {"height_A": -2.31, "neighbours_A": {"Cu": [2.37], "Al": [2.38, 2.38, 2.46, 2.47, 2.48, 2.53, 2.54]}, "next_atom_beyond_those_A": 3.19, "Voronoi_volume_A3": 12.9}, "nearest_atom_to_that_site_now_A": 1.84, "Si_to_that_A": 3.1, "over_the_lowest_form_eV": {"r²SCAN": 1.54}}], "main_hops": [{"hop": 1, "between_forms": ["one that isn't listed", "one that isn't listed"], "atoms_that_move_A": [["Al", 1.07]], "Al_at_the_top": {"height_A": -1.18, "neighbours_A": {"O": [2.02]}, "next_atom_beyond_those_A": 2.55, "Voronoi_volume_A3": 17.9}, "top_over_the_lowest_form_eV": {"r²SCAN": 2.6}}, {"hop": 2, "between_forms": ["one that isn't listed", "one that isn't listed"], "atoms_that_move_A": [["Cu", 2.07], ["Al", 0.86]], "Cu_at_the_top": {"height_A": -1.97, "neighbours_A": {"Al": [2.3, 2.32, 2.44, 2.45, 2.64, 2.64], "O": [2.94]}, "next_atom_beyond_those_A": 3.31, "Voronoi_volume_A3": 15.1}, "top": "Its higher end, as no barrier was found between the two.", "top_over_the_lowest_form_eV": {"r²SCAN": 2.6}}, {"hop": 3, "between_forms": ["one that isn't listed", "one that isn't listed"], "atoms_that_move_A": [["Cu", 4.38], ["Al", 1.82], ["Si", 0.91]], "Si_at_the_top": {"height_A": -2.34, "neighbours_A": {"Cu": [2.26], "Al": [2.38, 2.56, 2.57, 2.61, 2.67, 2.72, 2.79]}, "next_atom_beyond_those_A": 3.12, "Voronoi_volume_A3": 14.6}, "top_over_the_lowest_form_eV": {"r²SCAN": 2.61}}, {"hop": 4, "between_forms": ["D", "E"], "atoms_that_move_A": [["Si", 3.28], ["Al", 1.01]], "Si_at_the_top": {"height_A": -1.85, "neighbours_A": {"Al": [2.37, 2.43, 2.54, 2.57, 2.7, 2.75, 2.84], "Cu": [2.78], "O": [3.09]}, "next_atom_beyond_those_A": 3.47, "Voronoi_volume_A3": 16.5}, "top_over_its_two_ends_eV": {"r²SCAN": [1.29, 1.08]}, "top_over_the_lowest_form_eV": {"r²SCAN": 2.62}}], "lowest_route_along_[010]": {"hops_in_a_repeat": 31, "repeat_A": {"[010]": 6.0, "[-100]": 6.0}, "highest_hop": 4, "migration_barrier_eV": {"r²SCAN": 2.62, "PBEsol": 2.44, "RPBE": 2.32}}, "lowest_route_along_[-100]": {"hops_in_a_repeat": 31, "repeat_A": {"[010]": 6.0, "[-100]": 6.0}, "highest_hop": 4, "migration_barrier_eV": {"r²SCAN": 2.62, "PBEsol": 2.44, "RPBE": 2.32}}}], "result": {"in the perfect crystal": {"migration_barrier_eV": {"r²SCAN": 1.06, "PBEsol": 1.03, "RPBE": 0.89}}, "along [010]": {"migration_barrier_eV": {"r²SCAN": 2.62, "PBEsol": 2.44, "RPBE": 2.32}}, "along [-100]": {"migration_barrier_eV": {"r²SCAN": 2.62, "PBEsol": 2.44, "RPBE": 2.32}}, "segregation_energy_eV_negative_if_bound": {"r²SCAN": -1.04, "PBEsol": -0.69, "RPBE": -0.96}, "easiest_top_over_the_lowest_state_in_the_perfect_crystal_eV": {"r²SCAN": 1.59, "PBEsol": 1.75, "RPBE": 1.36}, "easiest_direction_less_the_perfect_crystal_eV": {"r²SCAN": 1.56, "PBEsol": 1.41, "RPBE": 1.43}, "agreement": "The methods agree on the sign. In r²SCAN, PBEsol and RPBE the migration barrier is higher along the interface. They span 0.15 eV, or 10% of the largest.", "with_the_segregation_energy_counted": {"about": "That difference plus the segregation energy is the change in the activation energy of the flux that this defect carries, while it's dilute and in equilibrium with the perfect crystal. A strongly bound one soon fills its sites, and then gains less. Another defect may carry more.", "easiest_direction_less_the_perfect_crystal_eV": {"r²SCAN": 0.52, "PBEsol": 0.72, "RPBE": 0.47}, "agreement": "The methods agree on the sign. In r²SCAN, PBEsol and RPBE that flux has a higher activation energy along the interface. They span 0.25 eV, or 35% of the largest."}, "log10_rates": {"about": "The common logarithm of (kT/h) exp(−E/kT), per second, with that migration barrier as E. The prefactor is assumed, and entropies and correlation are left out, so it may be off by a few powers of ten. It's for a defect that is already there.", "at_100_C": {"easiest direction": {"r²SCAN": -22.5, "PBEsol": -20.1, "RPBE": -18.4, "spread": 4.1}, "perfect crystal": {"r²SCAN": -1.4, "PBEsol": -1.0, "RPBE": 0.9, "spread": 2.3}}, "at_400_C": {"easiest direction": {"r²SCAN": -6.5, "PBEsol": -5.1, "RPBE": -4.2, "spread": 2.3}, "perfect crystal": {"r²SCAN": 5.2, "PBEsol": 5.4, "RPBE": 6.5, "spread": 1.3}}}}, "structures": {"of": "Si in place of Cu, with one Cu vacancy, at the interface, relaxed in r²SCAN", "cell_A": [[6.0007, 6.0007, 0.0], [-12.0015, 6.0007, 0.0], [0.117, 0.6609, 22.6178]], "interface_at_z_A": 11.31, "symbols": "Al Al Al Al Al Al Al Al Al Al Al Al Si Si Si Si Si O O O O O O O O O O Cu Cu Cu Cu Cu Cu Al Al Al Al Al Al Al Al Al Al Al Al Al Al Al Al Al Al Al Al Al Al Al Al Al Al Al Al Al Al Al Al Al Al Al Al Al Al Al Al Al Al Al Al Al Al Al Al O O O O O O O O O O Si Si Si Si Si O O O O O O O O O O Si Si Si Si Si O O O O O O O O O O Si Si Si Si Si O O O O O O O O O O Si Si Si Si Si O O O O O O O O O O Cu Cu Cu Cu Cu Cu Cu Cu Cu Cu Cu Cu Cu Cu Cu Cu Cu Cu Cu Cu Cu Cu Si", "lowest_form_A": [[-5.55, 5.51, 0.09], [-1.92, 8.59, 21.19], [-2.03, 5.48, 22.26], [-4.16, 9.25, 1.24], [-5.25, 11.64, 22.08], [-7.88, 6.96, 1.01], [-7.92, 4.22, 0.27], [0.62, 3.66, 0.05], [-0.19, 6.17, 0.82], [4.25, 6.04, 0.82], [3.24, 3.54, 0.2], [-3.19, 2.9, 22.27], [-8.95, 5.58, 20.03], [0.97, 8.28, 19.82], [-7.19, 10.13, 20.23], [-3.84, 6.82, 20.08], [-0.74, 3.49, 20.2], [-2.27, 10.51, 21.09], [2.0, 7.92, 21.02], [-5.87, 10.19, 21.18], [-2.44, 6.66, 20.94], [0.51, 3.32, 21.2], [-0.46, 8.73, 20.32], [-8.46, 9.69, 21.11], [-5.09, 6.61, 21.02], [-2.03, 3.93, 21.16], [-10.15, 6.34, 20.8], [-5.81, 2.96, 0.87], [-3.74, 4.12, 1.24], [-5.97, 8.11, 0.37], [-9.64, 8.01, 22.04], [0.27, 1.27, 0.82], [2.13, 6.31, 22.44], [-3.03, 8.54, 3.34], [-5.23, 4.75, 3.09], [-0.23, 7.72, 3.1], [-8.11, 5.74, 3.3], [2.75, 2.84, 3.22], [-5.04, 10.51, 3.38], [-6.14, 7.7, 3.11], [3.76, 5.64, 3.33], [-3.22, 2.83, 3.26], [0.83, 4.78, 2.98], [-0.3, 1.63, 3.16], [-2.25, 5.66, 2.85], [-6.2, 5.74, 5.47], [-2.16, 7.58, 5.6], [-3.2, 4.68, 5.48], [-5.15, 8.68, 5.59], [-6.22, 11.77, 5.56], [-8.15, 7.66, 5.56], [-3.24, 10.6, 5.51], [0.91, 2.74, 5.45], [-0.2, 5.76, 5.43], [-2.12, 1.66, 5.5], [2.76, 4.63, 5.64], [-5.1, 2.77, 5.47], [-3.23, 8.71, 7.9], [-5.15, 4.54, 7.81], [-0.21, 7.54, 7.72], [-7.95, 5.72, 7.7], [-9.17, 8.86, 8.08], [-5.13, 10.52, 7.85], [-6.25, 7.8, 8.06], [3.92, 5.8, 8.01], [-3.14, 2.75, 7.86], [0.87, 4.69, 7.8], [-0.19, 1.69, 7.83], [-2.13, 5.64, 7.88], [-4.26, 6.56, 9.4], [-1.8, 7.49, 9.97], [-1.62, 5.11, 10.89], [-5.5, 8.35, 10.89], [-5.3, 11.08, 10.6], [-7.74, 6.86, 10.12], [-6.9, 4.58, 11.09], [-10.3, 7.88, 11.01], [0.87, 4.14, 10.35], [-2.34, 2.38, 10.54], [3.4, 5.52, 10.83], [0.87, 8.82, 9.95], [-1.87, 9.97, 12.39], [2.44, 5.37, 12.31], [-6.22, 7.9, 12.44], [-2.7, 3.88, 11.8], [-11.26, 6.48, 11.85], [-5.26, 3.82, 11.54], [4.26, 7.07, 11.67], [-4.42, 9.75, 11.53], [-0.06, 4.95, 11.81], [-8.67, 7.54, 11.68], [-4.09, 4.11, 12.65], [-0.57, 0.79, 12.8], [-3.36, 9.63, 12.8], [1.0, 5.42, 12.98], [-7.72, 7.83, 12.98], [-3.82, 10.7, 13.93], [0.49, 6.85, 13.56], [-8.17, 9.22, 13.67], [-4.26, 5.62, 13.18], [-0.3, 2.1, 13.67], [-4.17, 3.08, 13.87], [5.16, 5.49, 13.7], [-3.44, 8.11, 13.34], [0.98, 4.34, 14.18], [-8.0, 6.67, 14.06], [-8.85, 5.58, 14.88], [1.04, 7.9, 14.67], [-7.42, 10.28, 14.62], [-3.82, 6.81, 14.2], [0.04, 3.2, 14.81], [-7.79, 4.6, 15.57], [2.09, 7.11, 15.59], [-6.24, 9.51, 15.41], [-2.51, 6.27, 14.99], [0.8, 2.51, 16.04], [-0.14, 8.55, 15.57], [3.56, 4.89, 15.69], [-4.99, 7.15, 15.25], [-1.33, 3.9, 15.26], [-9.82, 6.27, 15.97], [-0.89, 9.65, 16.49], [2.74, 5.98, 16.54], [-5.66, 8.24, 16.25], [-1.98, 5.16, 16.04], [-10.48, 7.38, 16.93], [-1.91, 8.92, 17.53], [1.6, 5.16, 17.34], [-6.84, 7.47, 17.06], [-3.23, 4.51, 16.82], [-11.61, 6.68, 17.85], [-5.82, 4.57, 17.27], [3.77, 6.79, 17.48], [-4.53, 8.81, 17.26], [-0.9, 5.9, 16.98], [-9.31, 8.05, 17.82], [-4.36, 4.63, 17.95], [4.94, 6.8, 18.57], [-3.34, 9.22, 18.23], [0.25, 5.69, 18.1], [-7.79, 7.8, 18.34], [-3.46, 10.75, 18.72], [0.72, 7.05, 18.79], [-7.08, 9.1, 18.98], [-4.04, 6.05, 18.69], [-1.14, 2.18, 19.39], [-4.24, 3.44, 19.01], [4.68, 5.61, 19.61], [-3.42, 8.39, 19.67], [-0.38, 4.66, 19.16], [-7.85, 6.62, 19.45], [-4.21, 6.75, 1.76], [-2.01, 7.81, 1.09], [-9.87, 5.68, 1.4], [-7.16, 9.69, 1.96], [1.92, 7.03, 1.81], [-1.15, 3.6, 1.75], [-7.13, 3.71, 4.25], [-4.18, 6.66, 4.35], [-7.15, 9.68, 4.43], [-10.2, 6.71, 4.18], [-1.14, 3.74, 4.23], [1.8, 6.73, 4.3], [-4.25, 6.67, 6.85], [-1.18, 9.65, 6.63], [-10.16, 6.69, 6.7], [-7.19, 9.72, 6.86], [1.88, 6.71, 6.75], [-1.15, 3.71, 6.61], [-1.18, 9.59, 8.97], [-7.09, 9.87, 9.48], [-1.1, 3.67, 9.0], [1.94, 6.75, 9.26], [-10.02, 6.53, 8.98]], "top_of_the_easiest_route_A": [[-5.55, 5.51, 0.09], [-1.92, 8.59, 21.19], [-2.03, 5.48, 22.26], [-4.16, 9.25, 1.24], [-5.25, 11.64, 22.08], [-7.88, 6.96, 1.01], [-7.92, 4.22, 0.27], [0.62, 3.66, 0.05], [-0.19, 6.17, 0.82], [4.25, 6.04, 0.82], [3.24, 3.54, 0.2], [-3.19, 2.9, 22.27], [-8.95, 5.58, 20.03], [0.97, 8.28, 19.82], [-7.19, 10.13, 20.23], [-3.84, 6.82, 20.08], [-0.74, 3.49, 20.2], [-2.27, 10.51, 21.09], [2.0, 7.92, 21.02], [-5.87, 10.19, 21.18], [-2.44, 6.66, 20.94], [0.51, 3.32, 21.2], [-0.46, 8.73, 20.32], [-8.46, 9.69, 21.11], [-5.09, 6.61, 21.02], [-2.03, 3.93, 21.16], [-10.15, 6.34, 20.8], [-5.81, 2.96, 0.87], [-3.74, 4.12, 1.24], [-5.97, 8.11, 0.37], [-9.64, 8.01, 22.04], [0.27, 1.27, 0.82], [2.13, 6.31, 22.44], [-2.97, 8.59, 3.33], [-5.18, 4.79, 3.11], [-0.19, 7.74, 3.11], [-8.06, 5.76, 3.3], [2.75, 2.87, 3.22], [-5.04, 10.52, 3.39], [-6.12, 7.7, 3.12], [3.83, 5.67, 3.35], [-3.14, 2.86, 3.25], [0.86, 4.83, 2.99], [-0.25, 1.7, 3.16], [-2.22, 5.68, 2.87], [-6.14, 5.82, 5.52], [-2.04, 7.62, 5.57], [-3.07, 4.77, 5.53], [-5.11, 8.73, 5.62], [-6.22, 11.8, 5.53], [-8.15, 7.67, 5.5], [-3.18, 10.63, 5.5], [0.91, 2.74, 5.51], [-0.14, 5.76, 5.45], [-2.03, 1.74, 5.51], [2.78, 4.62, 5.62], [-4.98, 2.91, 5.42], [-3.16, 8.81, 7.81], [-5.12, 4.81, 7.89], [-0.07, 7.59, 7.47], [-8.0, 5.83, 7.65], [-9.24, 8.64, 8.05], [-5.2, 10.65, 7.85], [-6.1, 7.77, 8.09], [3.94, 5.81, 7.99], [-3.2, 2.88, 7.72], [0.93, 4.77, 7.9], [-0.12, 1.73, 7.94], [-2.18, 5.37, 8.31], [-5.89, 5.52, 10.32], [-2.78, 7.5, 11.43], [-1.88, 5.26, 11.09], [-5.72, 8.28, 10.84], [-5.52, 11.16, 10.54], [-8.02, 7.06, 10.09], [-8.07, 4.09, 9.89], [-10.46, 7.75, 10.99], [0.21, 3.74, 10.2], [-2.24, 2.44, 10.48], [3.26, 5.58, 10.71], [0.7, 8.95, 9.85], [-2.47, 9.41, 11.64], [2.3, 5.28, 12.12], [-6.32, 7.77, 12.44], [-2.76, 3.78, 11.83], [-11.43, 6.45, 11.92], [-5.29, 4.02, 11.4], [4.12, 7.03, 11.66], [-4.97, 9.81, 11.69], [-0.22, 4.88, 11.68], [-8.83, 7.51, 11.77], [-4.18, 4.04, 12.61], [-0.76, 0.76, 12.82], [-3.71, 9.6, 12.68], [0.89, 5.27, 12.83], [-7.81, 7.79, 13.02], [-3.69, 10.68, 13.83], [0.36, 6.64, 13.57], [-8.22, 9.18, 13.72], [-4.38, 5.46, 13.36], [-0.58, 2.06, 13.73], [-4.36, 2.89, 13.71], [5.02, 5.48, 13.74], [-3.62, 8.02, 13.22], [0.97, 4.14, 13.99], [-8.0, 6.65, 14.14], [-8.82, 5.53, 14.91], [0.95, 7.74, 14.61], [-7.48, 10.25, 14.66], [-3.91, 6.72, 14.24], [-0.01, 3.15, 14.77], [-7.77, 4.5, 15.53], [2.08, 7.03, 15.51], [-6.23, 9.52, 15.4], [-2.54, 6.33, 14.99], [0.81, 2.42, 15.95], [-0.16, 8.43, 15.57], [3.53, 4.8, 15.78], [-5.03, 7.17, 15.29], [-1.27, 3.99, 15.31], [-9.85, 6.14, 15.98], [-0.88, 9.56, 16.48], [2.69, 5.95, 16.54], [-5.7, 8.26, 16.28], [-2.0, 5.22, 16.05], [-10.52, 7.31, 16.89], [-1.93, 8.89, 17.53], [1.51, 5.15, 17.31], [-6.88, 7.48, 17.06], [-3.26, 4.53, 16.79], [-11.68, 6.65, 17.79], [-5.82, 4.5, 17.24], [3.69, 6.78, 17.5], [-4.56, 8.82, 17.28], [-0.98, 5.98, 17.03], [-9.35, 7.99, 17.79], [-4.37, 4.63, 17.95], [4.9, 6.8, 18.56], [-3.35, 9.22, 18.24], [0.21, 5.71, 18.11], [-7.83, 7.8, 18.34], [-3.45, 10.75, 18.72], [0.73, 7.05, 18.79], [-7.13, 9.11, 18.96], [-4.07, 6.05, 18.68], [-1.13, 2.19, 19.36], [-4.24, 3.44, 19.0], [4.67, 5.62, 19.61], [-3.43, 8.39, 19.67], [-0.41, 4.68, 19.17], [-7.85, 6.63, 19.46], [-4.2, 6.76, 1.77], [-2.0, 7.81, 1.09], [-9.86, 5.67, 1.41], [-7.16, 9.7, 1.97], [1.94, 7.06, 1.8], [-1.13, 3.64, 1.75], [-7.07, 3.75, 4.27], [-4.12, 6.71, 4.36], [-7.13, 9.69, 4.44], [-10.18, 6.73, 4.14], [-1.1, 3.8, 4.27], [1.85, 6.78, 4.27], [-4.06, 6.74, 6.83], [-1.08, 9.74, 6.71], [-10.16, 6.68, 6.64], [-7.21, 9.67, 6.88], [1.98, 6.72, 6.68], [-1.08, 3.76, 6.74], [-4.09, 6.94, 9.38], [-7.25, 9.79, 9.41], [-10.06, 6.41, 9.03], [2.06, 7.05, 9.15], [-1.37, 7.52, 9.46]]}, "notes_on_the_results": {"doubts": ["For Si in place of Cu, with one Cu vacancy, at the interface: its lowest form has an atom on another element's site, and might come apart. Such forms weren't sought systematically, so other cells may have one that was missed. In r²SCAN, at the relaxations' settings, it lies 0.27 eV under the lowest relaxed form with none, from which its barriers would be that much lower. The relaxed hops of its routes don't pass that form, so its barriers assume equilibrium between the forms, and leaving it may take more.", "For Si in place of Cu, with one Cu vacancy, at the interface: its route along [010] passes a form with an atom on another element's site, and such routes weren't sought systematically.", "For Si in place of Cu, with one Cu vacancy, at the interface: its route along [-100] passes a form with an atom on another element's site, and such routes weren't sought systematically.", "For Si in place of Cu, with one Cu vacancy, in the perfect crystal: its route in any direction passes a form with an atom on another element's site, and such routes weren't sought systematically.", "At the interface a lone Cu vacancy's lowest form has antisites in r²SCAN. Those weren't sought systematically beside the guest, so the pair may be only metastable, and its values don't compare with that vacancy's."]}, "run_times": ["search for forms and paths on the learned potential PET-MAD (174 atoms): 12,864 s on 16 vCPUs (AMD EPYC).", "r²SCAN relaxations of forms, paths and saddles in the DFT code, 18 runs (174 atoms): 20 to 294 s each on one H100.", "force constants on the learned potential PET-MAD, from which DFT's optimiser starts, 13 runs (174 atoms): 93 to 472 s each on 8 vCPUs (AMD EPYC, Intel Xeon).", "search for forms and paths on the learned potential PET-MAD, 15 runs (95 to 174 atoms): 2 to 2,398 s each on 8 vCPUs (AMD EPYC, Intel Xeon).", "r²SCAN single point, with a search for lower electronic states, in the DFT code, 9 runs (174 atoms): 36 to 42 s each on one H100.", "PBEsol stresses of the perfect crystal, for its lattice, in the DFT code (6 atoms): 51 s on 16 vCPUs (AMD EPYC).", "PBEsol single point, with a search for lower electronic states, in the DFT code, 3 runs (174 atoms): 22 to 26 s each on one H100.", "RPBE stresses of the perfect crystal, for its lattice, in the DFT code (6 atoms): 49 s on 16 vCPUs (AMD EPYC).", "RPBE single point, with a search for lower electronic states, in the DFT code, 3 runs (174 atoms): 22 to 24 s each on one H100.", "r²SCAN single point, with a search for lower electronic states, in the DFT code (175 atoms): 35 s on one H200.", "PBEsol single point, with a search for lower electronic states, in the DFT code (175 atoms): 23 s on one H200.", "RPBE single point, with a search for lower electronic states, in the DFT code (175 atoms): 29 s on one H200.", "r²SCAN relaxations of forms, paths and saddles in the DFT code, 11 runs (95 atoms): 145 to 427 s each on 8 vCPUs (AMD EPYC 9755).", "r²SCAN single point, with a search for lower electronic states, in the DFT code, 9 runs (95 to 96 atoms): 449 to 567 s each on 8 vCPUs (AMD EPYC, AMD EPYC 9755).", "PBEsol single point, with a search for lower electronic states, in the DFT code, 4 runs (95 to 96 atoms): 189 to 347 s each on 8 vCPUs (AMD EPYC 9755, Intel Xeon).", "RPBE single point, with a search for lower electronic states, in the DFT code, 4 runs (95 to 96 atoms): 223 to 378 s each on 8 vCPUs (AMD EPYC 9755, Intel Xeon)."]}